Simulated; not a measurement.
{"formula": "Al2O3", "space_group": "R-3c", "property": "a dopant's or impurity's charge states, levels and formation energy", "of": {"defect": "W on Al's site"}, "series": ["Guests on Al's site in Al2O3 (R-3c)", "W on Al's site in different crystals"], "results": {"r²SCAN": {"method": {"name": "r²SCAN supercell at one k-point, searched from several starting structures in PBEsol, with more supplied afterwards, corrected for its size, and set against HSE06's band edges, with the energies of the states that are stable or nearly so from a larger supercell of 190 atoms", "program": "VASP 6.6.1 for the supercells and the alignment of the band edges, and our DFT code for the host's permittivities, gap in HSE06 and competing phases, with our own scripts for the search, the relaxations and the size correction", "known_error": "As it's run here, against 33 measured levels of 4d and 5d metals on a site (21 in Si or Ge), this method was 0.18 eV off on average, or 14% of the gap (35% at worst), and mostly too high, where guessing mid-gap is 26% off. Any that it didn't find in the gap (5) count as at its edge. That passed our mark. The tests of the method as it's run here weren't blind: the calculation, and our rules for which values count, were refined after results on those cases had been seen, though nothing was fitted to them. Formation energies were checked only for 8 interstitial 3d metals in Si, and were 0.43 eV (16%) from measured ones on average, and mostly too low.", "formation_energies": "They are VASP's, all lowered by 0.24 eV, which is our DFT code's difference from it on single points at a charge of +1, each with its own elements. That is because VASP's PAW files here are lighter. At a charge of +3 the shifted energy still lies about 0.27 eV above our DFT code's."}, "values": {"host_band_gap_in_HSE06_eV": 8.11, "stable_charges": null, "transition_levels": [{"charges": "+3/+2", "above_valence_band_eV": 2.77, "below_conduction_band_eV": 5.34}, {"charges": "+2/+1", "above_valence_band_eV": 3.21, "below_conduction_band_eV": 4.89}, {"charges": "+1/0", "above_valence_band_eV": 4.35, "below_conduction_band_eV": 3.76}, {"charges": "0/-1", "above_valence_band_eV": 7.19, "below_conduction_band_eV": 0.92}, {"charges": "-1/-3", "above_valence_band_eV": null, "below_conduction_band_eV": null}, {"charges": "-3/-4", "above_valence_band_eV": null, "below_conduction_band_eV": null}], "formation_energy_with_fermi_level_at_valence_band_top_eV": {"+3": -6.97, "+2": -4.2, "+1": -0.99, "0": 3.36, "-1": 10.55, "-2": 18.33, "-3": null, "-4": 33.68, "-5": 42.11}, "formation_energy_with_fermi_level_in_mid_gap_eV": 3.07, "growth_for_these_energies": {"favours_the_defect": "most", "chemical_potentials_from_elements_at_0_K_eV": {"W": 0.0, "Al": -3.49}, "in_equilibrium_with": ["elemental W", "solid AlWO₄ from the Materials Project"]}, "unpaired_electrons": {"+3": 0, "+2": 1, "+1": 2, "0": 3, "-1": 2, "-3": 0, "-4": 1}, "capture_of_a_carrier": {"charge_before": 0, "captures": "hole", "zero_phonon_line_eV": 4.35, "relaxation_energy_eV": 1.12, "mean_phonon_energy_meV": 95, "huang_rhys_factor": 11.8, "classical_barrier_to_nonradiative_capture_eV": 2.31, "emission_peak_if_radiative_eV": 3.22, "emission_width_at_300_K_eV": 0.79}}, "bader_charges": {"method": "Bader's partition of r²SCAN's density in our DFT code, on VASP's structures and spins, in units of e. They are usually much smaller than formal charges.", "by_the_cell's_charge": {"+3": {"guest": 3.22, "atom_that_it_replaces": 2.6, "nearest_neighbours": [{"element": "O", "count": 6, "mean_charge": -1.43, "in_the_perfect_crystal": -1.73}]}, "+2": {"guest": 2.85, "atom_that_it_replaces": 2.6, "nearest_neighbours": [{"element": "O", "count": 6, "mean_charge": -1.51, "in_the_perfect_crystal": -1.73}]}, "+1": {"guest": 2.43, "atom_that_it_replaces": 2.6, "nearest_neighbours": [{"element": "O", "count": 6, "mean_charge": -1.57, "in_the_perfect_crystal": -1.73}]}, "0": {"guest": 1.93, "atom_that_it_replaces": 2.6, "nearest_neighbours": [{"element": "O", "count": 6, "mean_charge": -1.62, "in_the_perfect_crystal": -1.73}]}, "−1": {"guest": 1.32, "atom_that_it_replaces": 2.6, "nearest_neighbours": [{"element": "Al", "count": 1, "mean_charge": 2.56, "in_the_perfect_crystal": 2.6}, {"element": "O", "count": 6, "mean_charge": -1.65, "in_the_perfect_crystal": -1.73}]}, "−4": {"guest": -0.58, "atom_that_it_replaces": 2.6, "nearest_neighbours": [{"element": "Al", "count": 2, "mean_charge": 2.44, "in_the_perfect_crystal": 2.6}, {"element": "O", "count": 5, "mean_charge": -1.66, "in_the_perfect_crystal": -1.73}]}}}, "second_code": {"method": "Our DFT code repeated the stable states in r²SCAN as single points on VASP's structures and spins, with its own PAW files and its own energies of the elements. It then searched each for a lower electronic state, with the spin free and the atoms held. The structures, the band edges, any change in a larger supercell and any hydrogen-like estimate are taken from the first calculation, so those aren't checked.", "levels_above_valence_band": {"(+3/+2)": {"VASP_eV": 2.77, "dft_eV": 2.89, "difference_as_percent_of_the_gap": 1.5}, "(+2/+1)": {"VASP_eV": 3.21, "dft_eV": 3.36, "difference_as_percent_of_the_gap": 1.8}, "(+1/0)": {"VASP_eV": 4.35, "dft_eV": 4.44, "difference_as_percent_of_the_gap": 1.1}, "(0/−1)": {"VASP_eV": 7.19, "dft_eV": 7.23, "difference_as_percent_of_the_gap": 0.6}}, "formation_energy_from_the_elements_in_mid_gap": {"VASP_eV": 6.79, "dft_eV": 6.55, "difference_as_percent": -3.5}, "search_by_charge": {"+3": "It found no state more than 0.05 eV lower.", "+2": "It found no state more than 0.05 eV lower.", "+1": "It found no state more than 0.05 eV lower.", "0": "It found no state more than 0.05 eV lower.", "−1": "It found no state more than 0.05 eV lower.", "−4": "It found no state more than 0.05 eV lower."}}, "g0w0": {"method": "Our DFT code ran G₀W₀ from r²SCAN, without spin–orbit coupling, on the host's own cell, with a k-mesh of 3×3×3, and on the defect's closed shells, with the supercell's 80 sites and one k-point. A closed shell's quasiparticle gives the level with the atoms held, and our own code corrects that for the cell's size, taking its charge as a point. VASP's energy of the relaxation that follows is added where an electron leaves, and subtracted where one arrives. A level that takes several electrons at once is the mean of its steps. These levels weren't converged in the cell's size or checked against measurements, and a d or f level can depend strongly on the functional from which G₀W₀ starts.", "host's_gap_eV": 9.68, "levels": {"(+3/+2)": {"r²SCAN's_level_as_percent_of_HSE06's_gap": 34, "G₀W₀'s_level_above_its_valence_band_eV": 3.3, "as_percent_of_its_gap": 34, "steps": [{"from_charge": 3, "to_charge": 2, "G₀W₀'s_level_with_the_atoms_held_eV": 4.58, "r²SCAN's_relaxation_energy_eV": 1.34, "change_in_a_larger_supercell_eV": 0.06}]}}}}, "HSE06": {"method": {"name": "HSE06 supercell at one k-point, with the atoms relaxed from where r²SCAN left them after a search in PBEsol, and from the structures that were supplied afterwards, and corrected for its size, with r²SCAN's changes of energy in a larger supercell of 190 atoms", "program": "Our DFT code, after the semilocal runs in VASP 6.6.1, with our own scripts for the search, the relaxations and the size correction", "known_error": "As it's run here, against 33 measured levels of 4d and 5d metals on a site (21 in Si or Ge), this method was 0.12 eV off on average, or 10% of the gap (32% at worst), and mostly too high, where guessing mid-gap is 26% off. Any that it didn't find in the gap (6) count as at its edge. That passed our mark. The tests of the method as it's run here weren't blind: the calculation, and our rules for which values count, were refined after results on those cases had been seen, though nothing was fitted to them."}, "values": {"host_band_gap_eV": 8.12, "stable_charges": null, "transition_levels": [{"charges": "+3/+2", "above_valence_band_eV": 2.64, "below_conduction_band_eV": 5.48}, {"charges": "+2/+1", "above_valence_band_eV": 3.17, "below_conduction_band_eV": 4.95}, {"charges": "+1/0", "above_valence_band_eV": 4.27, "below_conduction_band_eV": 3.85}, {"charges": "0/-1", "above_valence_band_eV": 7.14, "below_conduction_band_eV": 0.98}, {"charges": "-1/-4", "above_valence_band_eV": null, "below_conduction_band_eV": null}], "capture_of_a_carrier": {"charge_before": 0, "captures": "hole", "zero_phonon_line_eV": 4.27, "relaxation_energy_eV": 1.07, "mean_phonon_energy_meV": 95, "huang_rhys_factor": 11.2, "classical_barrier_to_nonradiative_capture_eV": 2.4, "emission_peak_if_radiative_eV": 3.2, "emission_width_at_300_K_eV": 0.77}}}, "DD-RSH-CAM": {"method": {"name": "DD-RSH-CAM supercell at one k-point, with the atoms relaxed from where r²SCAN left them after a search in PBEsol, and from the structures that were supplied afterwards, and corrected for its size, with r²SCAN's changes of energy in a larger supercell of 190 atoms", "program": "Our DFT code, after the semilocal runs in VASP 6.6.1, with our own scripts for the search, the relaxations and the size correction", "known_error": "As it's run here, against 31 measured levels of 4d and 5d metals on a site (21 in Si or Ge), this method was 0.17 eV off on average, or 13% of the gap (32% at worst), and mostly too high, where guessing mid-gap is 25% off. Any that it didn't find in the gap (6) count as at its edge. That passed our mark. It gave no value for 2 more. The tests of the method as it's run here weren't blind: the calculation, and our rules for which values count, were refined after results on those cases had been seen, though nothing was fitted to them."}, "values": {"host_band_gap_eV": 9.99, "stable_charges": null, "transition_levels": [{"charges": "+3/+2", "above_valence_band_eV": 3.65, "below_conduction_band_eV": 6.34}, {"charges": "+2/+1", "above_valence_band_eV": 4.19, "below_conduction_band_eV": 5.8}, {"charges": "+1/0", "above_valence_band_eV": 5.36, "below_conduction_band_eV": 4.63}, {"charges": "0/-1", "above_valence_band_eV": 8.56, "below_conduction_band_eV": 1.43}, {"charges": "-1/-2", "above_valence_band_eV": 9.0, "below_conduction_band_eV": 0.99}, {"charges": "-2/-4", "above_valence_band_eV": null, "below_conduction_band_eV": null}, {"charges": "-4/-5", "above_valence_band_eV": 9.61, "below_conduction_band_eV": 0.38}], "capture_of_a_carrier": {"charge_before": 0, "captures": "hole", "zero_phonon_line_eV": 5.36, "relaxation_energy_eV": 1.14, "mean_phonon_energy_meV": 97, "huang_rhys_factor": 11.7, "classical_barrier_to_nonradiative_capture_eV": 3.93, "emission_peak_if_radiative_eV": 4.22, "emission_width_at_300_K_eV": 0.8}}}}, "agreement": "This defect has no settled list of stable charges in r²SCAN, HSE06 or DD-RSH-CAM, so the functionals aren't compared on those, or on whether it has donor or acceptor levels. Of the levels that can be compared, (+3/+2) differs most: r²SCAN, HSE06 and DD-RSH-CAM put it 34%, 33% and 37% of the way up their gaps, and differ by 4% of the gap. Levels that aren't settled in r²SCAN, HSE06 and DD-RSH-CAM are left out of this comparison, and may differ more. These results aren't independent: they share the structures that were supplied, the hybrids otherwise start from r²SCAN's structures and spins, or from each other's, and try no other charge, and r²SCAN takes HSE06's band edges.", "formation_energy_from_the_elements_in_mid_gap": {"about": "The guest comes from its element at 0 K, and any atom that it replaces returns to its own, so no compound limits their chemical potentials. The Fermi level is in the middle of HSE06's gap, and each method has its own lowest charge there. The elements have r²SCAN's structures and magnetic orders in each method, but for weak moments and moves worth under 0.05 eV, and any change that r²SCAN found in a larger supercell is added in each. Unless it's noted otherwise, the r²SCAN and rev-vdW-DF2 values are VASP's, shifted by our DFT code's difference from it on single points in r²SCAN. The HSE06 value comes from the same code and supercells as its levels, with no dispersion forces. The rev-vdW-DF2 value comes from single points in VASP on r²SCAN's structures and spins, at each charge within 0.5 eV of the lowest in r²SCAN. HSE06's and rev-vdW-DF2's formation energies haven't been checked against measurements. The shift of VASP's values is 0.24 eV downwards.", "r²SCAN": {"program": "VASP, shifted towards our DFT code", "charge": 1, "energy_eV": 6.55}, "HSE06": {"no_value": "It isn't settled in this method."}, "rev-vdW-DF2": {"program": "VASP, shifted towards our DFT code", "charge": 1, "energy_eV": 6.79}, "agreement": {"on_the_sign": "they agree", "spread_eV": 0.24, "spread_as_percent_of_the_mean_size": 4}}, "explaining_quantities": {"about": "These are for the first supercell, and the charges that came out stable, except those whose energy is only an estimate. Each functional relaxes from the last one's structure, and stops once it's predicted to gain under 8 meV more (16 in r²SCAN, after its first step), so distances may be a few hundredths of an Å off its own minimum, or still the last one's. One k-point can split bonds that should be equal, by as much as 6% for a soft centre in a narrow gap, and so a splitting of that size doesn't show a real distortion. A guest's move off its site may be false too. Orbitals are Kohn–Sham ones at the supercell's one k-point, which misses the band edges, and count from that functional's own valence-band top with no correction for the cell's charge, so they aren't transition levels. The nearest atoms needn't all be bonded.", "host_band_edges_on_r²SCAN's_structure_with_the_mean_potentials_aligned": {"r²SCAN": {"valence_band_top_eV": 0.0, "conduction_band_bottom_eV": 7.15}, "HSE06": {"valence_band_top_eV": -0.88, "conduction_band_bottom_eV": 7.23}}, "host_static_permittivity_in_r²SCAN_principal_values": [9.4, 9.4, 11.4], "r²SCAN": {"moments_and_shares": "within VASP's atomic spheres", "nearest_atoms_of_the_replaced_atom_Å": {"O": [1.86, 1.86, 1.86, 1.97, 1.97, 1.97]}, "by_charge": {"+3": {"is_settled": false, "nearest_atoms_Å": {"O": [1.87, 1.87, 1.87, 1.95, 1.95, 1.95]}, "guest_off_its_site_Å": 0.24, "largest_move_of_a_host_atom_Å": 1.49, "the_cell's_moment_μB": 0, "highest_filled_orbital": {"eV": -0.21, "percent_on_the_guest": 0}, "lowest_empty_orbital": {"eV": 3.16, "percent_on_the_guest": 74}}, "+2": {"is_settled": false, "no_atom_moved_in_this_functional": true, "nearest_atoms_Å": {"O": [1.85, 1.93, 1.94, 1.99, 2.0, 2.03]}, "guest_off_its_site_Å": 0.04, "largest_move_of_a_host_atom_Å": 0.15, "the_cell's_moment_μB": 1, "moment_on_the_guest_μB": 0.84, "highest_filled_orbital": {"eV": 2.31, "percent_on_the_guest": 75}, "lowest_empty_orbital": {"eV": 3.04, "percent_on_the_guest": 77}}, "+1": {"is_settled": false, "nearest_atoms_Å": {"O": [1.97, 1.98, 2.0, 2.05, 2.06, 2.06]}, "guest_off_its_site_Å": 0.01, "largest_move_of_a_host_atom_Å": 0.14, "the_cell's_moment_μB": 2, "moment_on_the_guest_μB": 1.69, "highest_filled_orbital": {"eV": 2.89, "percent_on_the_guest": 79}, "lowest_empty_orbital": {"eV": 3.66, "percent_on_the_guest": 80}}, "0": {"is_settled": false, "nearest_atoms_Å": {"O": [2.05, 2.05, 2.05, 2.1, 2.1, 2.1]}, "guest_off_its_site_Å": 0.0, "largest_move_of_a_host_atom_Å": 0.2, "the_cell's_moment_μB": 3, "moment_on_the_guest_μB": 2.52, "highest_filled_orbital": {"eV": 3.75, "percent_on_the_guest": 82}, "lowest_empty_orbital": {"eV": 6.32, "percent_on_the_guest": 86}}, "-1": {"is_settled": false, "nearest_atoms_Å": {"O": [2.11, 2.12, 2.12, 2.13, 2.13, 2.13], "Al": [2.48]}, "guest_off_its_site_Å": 0.16, "largest_move_of_a_host_atom_Å": 0.28, "the_cell's_moment_μB": 2, "moment_on_the_guest_μB": 1.73, "highest_filled_orbital": {"eV": 5.65, "percent_on_the_guest": 77}, "lowest_empty_orbital": {"eV": 6.95, "percent_on_the_guest": 87}}, "-4": {"is_settled": false, "nearest_atoms_Å": {"O": [2.07, 2.13, 2.15, 2.16, 2.3], "Al": [2.47, 2.51, 2.54]}, "guest_off_its_site_Å": 0.39, "largest_move_of_a_host_atom_Å": 1.74, "the_cell's_moment_μB": 1, "moment_on_the_guest_μB": 0.87, "highest_filled_orbital": {"eV": 4.78, "percent_on_the_guest": 83}, "lowest_empty_orbital": {"eV": 6.56, "percent_on_the_guest": 83}}}}, "HSE06": {"moments_and_shares": "Hirshfeld's and Voronoi's, in our DFT code", "nearest_atoms_of_the_replaced_atom_Å": {"O": [1.86, 1.86, 1.86, 1.97, 1.97, 1.97]}, "by_charge": {"+3": {"is_settled": false, "nearest_atoms_Å": {"O": [1.86, 1.86, 1.86, 1.94, 1.94, 1.94]}, "guest_off_its_site_Å": 0.23, "largest_move_of_a_host_atom_Å": 1.49, "the_cell's_moment_μB": 0, "highest_filled_orbital": {"eV": -0.23, "percent_on_the_guest": 0}, "lowest_empty_orbital": {"eV": 4.5, "percent_on_the_guest": 57}}, "+2": {"is_settled": false, "nearest_atoms_Å": {"O": [1.84, 1.92, 1.94, 1.99, 1.99, 2.02]}, "guest_off_its_site_Å": 0.04, "largest_move_of_a_host_atom_Å": 0.15, "the_cell's_moment_μB": 1, "moment_on_the_guest_μB": 0.74, "highest_filled_orbital": {"eV": 2.41, "percent_on_the_guest": 58}, "lowest_empty_orbital": {"eV": 4.47, "percent_on_the_guest": 60}}, "+1": {"is_settled": false, "nearest_atoms_Å": {"O": [1.96, 1.96, 1.99, 2.03, 2.04, 2.04]}, "guest_off_its_site_Å": 0.01, "largest_move_of_a_host_atom_Å": 0.13, "the_cell's_moment_μB": 2, "moment_on_the_guest_μB": 1.48, "highest_filled_orbital": {"eV": 3.08, "percent_on_the_guest": 61}, "lowest_empty_orbital": {"eV": 5.13, "percent_on_the_guest": 62}}, "0": {"is_settled": false, "nearest_atoms_Å": {"O": [2.04, 2.04, 2.04, 2.08, 2.08, 2.08]}, "guest_off_its_site_Å": 0.01, "largest_move_of_a_host_atom_Å": 0.18, "the_cell's_moment_μB": 3, "moment_on_the_guest_μB": 2.23, "highest_filled_orbital": {"eV": 4.0, "percent_on_the_guest": 64}, "lowest_empty_orbital": {"eV": 7.76, "percent_on_the_guest": 62}}, "-1": {"is_settled": false, "nearest_atoms_Å": {"O": [2.1, 2.11, 2.11, 2.11, 2.11, 2.11], "Al": [2.47]}, "guest_off_its_site_Å": 0.16, "largest_move_of_a_host_atom_Å": 0.27, "the_cell's_moment_μB": 2, "moment_on_the_guest_μB": 1.51, "highest_filled_orbital": {"eV": 5.98, "percent_on_the_guest": 56}, "lowest_empty_orbital": {"eV": 8.38, "percent_on_the_guest": 61}}, "-4": {"is_settled": false, "nearest_atoms_Å": {"O": [2.06, 2.12, 2.13, 2.15, 2.3], "Al": [2.46, 2.5, 2.53]}, "guest_off_its_site_Å": 0.4, "largest_move_of_a_host_atom_Å": 1.73, "the_cell's_moment_μB": 1, "moment_on_the_guest_μB": 0.76, "highest_filled_orbital": {"eV": 4.97, "percent_on_the_guest": 63}, "lowest_empty_orbital": {"eV": 7.84, "percent_on_the_guest": 56}}}}, "DD-RSH-CAM": {"moments_and_shares": "Hirshfeld's and Voronoi's, in our DFT code", "nearest_atoms_of_the_replaced_atom_Å": {"O": [1.86, 1.86, 1.86, 1.97, 1.97, 1.97]}, "by_charge": {"+3": {"is_settled": false, "nearest_atoms_Å": {"O": [1.85, 1.85, 1.85, 1.93, 1.94, 1.94]}, "guest_off_its_site_Å": 0.23, "largest_move_of_a_host_atom_Å": 1.51, "the_cell's_moment_μB": 0, "highest_filled_orbital": {"eV": -0.25, "percent_on_the_guest": 0}, "lowest_empty_orbital": {"eV": 6.5, "percent_on_the_guest": 58}}, "+2": {"is_settled": false, "nearest_atoms_Å": {"O": [1.83, 1.92, 1.94, 1.98, 1.98, 2.01]}, "guest_off_its_site_Å": 0.04, "largest_move_of_a_host_atom_Å": 0.16, "the_cell's_moment_μB": 1, "moment_on_the_guest_μB": 0.76, "highest_filled_orbital": {"eV": 2.37, "percent_on_the_guest": 58}, "lowest_empty_orbital": {"eV": 6.55, "percent_on_the_guest": 60}}, "+1": {"is_settled": false, "nearest_atoms_Å": {"O": [1.96, 1.97, 1.99, 2.02, 2.03, 2.04]}, "guest_off_its_site_Å": 0.01, "largest_move_of_a_host_atom_Å": 0.13, "the_cell's_moment_μB": 2, "moment_on_the_guest_μB": 1.52, "highest_filled_orbital": {"eV": 3.04, "percent_on_the_guest": 61}, "lowest_empty_orbital": {"eV": 7.21, "percent_on_the_guest": 63}}, "0": {"is_settled": false, "nearest_atoms_Å": {"O": [2.04, 2.04, 2.04, 2.08, 2.08, 2.08]}, "guest_off_its_site_Å": 0.01, "largest_move_of_a_host_atom_Å": 0.18, "the_cell's_moment_μB": 3, "moment_on_the_guest_μB": 2.28, "highest_filled_orbital": {"eV": 4.07, "percent_on_the_guest": 65}, "lowest_empty_orbital": {"eV": 10.07, "percent_on_the_guest": 61}}, "-1": {"is_settled": false, "nearest_atoms_Å": {"O": [2.11, 2.11, 2.11, 2.11, 2.11, 2.11], "Al": [2.49]}, "guest_off_its_site_Å": 0.15, "largest_move_of_a_host_atom_Å": 0.26, "the_cell's_moment_μB": 2, "moment_on_the_guest_μB": 1.55, "highest_filled_orbital": {"eV": 6.48, "percent_on_the_guest": 58}, "lowest_empty_orbital": {"eV": 10.7, "percent_on_the_guest": 59}}, "-2": {"is_settled": false, "nearest_atoms_Å": {"O": [2.11, 2.11, 2.14, 2.15, 2.15, 2.16], "Al": [2.47]}, "guest_off_its_site_Å": 0.09, "largest_move_of_a_host_atom_Å": 1.29, "the_cell's_moment_μB": 1, "moment_on_the_guest_μB": 0.78, "highest_filled_orbital": {"eV": 6.48, "percent_on_the_guest": 65}, "lowest_empty_orbital": {"eV": 10.28, "percent_on_the_guest": 57}}, "-4": {"is_settled": false, "nearest_atoms_Å": {"O": [2.07, 2.13, 2.14, 2.17, 2.33], "Al": [2.48, 2.51, 2.53]}, "guest_off_its_site_Å": 0.41, "largest_move_of_a_host_atom_Å": 1.73, "the_cell's_moment_μB": 1, "moment_on_the_guest_μB": 0.8, "highest_filled_orbital": {"eV": 5.31, "percent_on_the_guest": 50}, "lowest_empty_orbital": {"eV": 10.03, "percent_on_the_guest": 55}}, "-5": {"is_settled": false, "nearest_atoms_Å": {"O": [2.13, 2.17, 2.2, 2.21, 2.31], "Al": [2.48, 2.5, 2.53, 2.54]}, "guest_off_its_site_Å": 0.4, "largest_move_of_a_host_atom_Å": 1.7, "the_cell's_moment_μB": 0, "highest_filled_orbital": {"eV": 5.71, "percent_on_the_guest": 57}, "lowest_empty_orbital": {"eV": 10.94, "percent_on_the_guest": 14}}}}}, "structure": {"host": {"relaxed_in": "r²SCAN", "relaxed_by": "our DFT code", "cell": {"a": 4.759, "c": 12.996}, "sites": [["Al", "12c", 0, 0, 0.1481], ["O", "18e", 0.3064, 0, 0.25]], "starting_structure": "a measured one from the Crystallography Open Database"}, "defect_in_r²SCAN": {"supercell_vectors_Å": [[-4.759, -8.244, 0.0], [-9.519, 0.0, 0.0], [-4.759, -2.748, -8.664]], "the_16_nearest_atoms_from_the_guest_by_charge_Å": {"+3, not settled": [["O", 1.57, 0.02, 1.01], ["O", -0.81, 1.35, 1.01], ["O", -0.77, -1.37, 1.01], ["O", 0.9, 1.35, -1.09], ["O", 0.72, -1.45, -1.09], ["O", -1.62, 0.11, -1.09], ["Al", -2.5, 1.45, 0.23], ["Al", 2.5, 1.45, 0.23], ["Al", 0.0, -2.89, 0.23], ["O", 3.13, 0.11, -1.12], ["O", -1.47, -2.77, -1.12], ["O", -1.66, 2.66, -1.12], ["Al", 2.36, -1.38, 1.97], ["Al", 0.01, 2.74, 1.97], ["Al", -2.38, -1.36, 1.97], ["Al", -2.39, -1.38, -1.95]], "+2, not settled": [["O", -1.62, 0.08, -0.89], ["O", 0.82, -1.51, -0.86], ["O", 0.96, 1.44, -0.89], ["O", 1.49, 0.05, 1.32], ["O", -0.69, -1.31, 1.34], ["O", -0.75, 1.31, 1.36], ["Al", 0.01, 0.02, 2.78], ["Al", 0.03, -2.84, 0.48], ["Al", -2.44, 1.47, 0.51], ["Al", 2.5, 1.44, 0.47], ["O", -1.41, -2.73, -0.85], ["O", -1.63, 2.62, -0.84], ["O", 3.13, 0.14, -0.85], ["Al", -2.39, -1.44, -1.76], ["Al", 0.0, 2.81, -1.73], ["Al", 2.47, -1.36, -1.74]], "+1, not settled": [["O", -1.76, 0.11, -0.87], ["O", 0.81, -1.57, -0.88], ["O", 0.99, 1.49, -0.88], ["O", 1.51, 0.04, 1.38], ["O", -0.78, 1.3, 1.39], ["O", -0.73, -1.32, 1.4], ["Al", 0.0, 0.01, 2.77], ["Al", 0.0, -2.82, 0.5], ["Al", 2.45, 1.43, 0.49], ["Al", -2.45, 1.43, 0.51], ["O", -1.44, -2.73, -0.82], ["O", -1.65, 2.63, -0.82], ["O", 3.1, 0.13, -0.82], ["Al", -2.41, -1.41, -1.7], ["Al", 2.44, -1.37, -1.71], ["Al", -0.01, 2.8, -1.7]], "0, not settled": [["O", 0.82, -1.65, -0.89], ["O", 1.02, 1.54, -0.89], ["O", -1.84, 0.12, -0.89], ["O", -0.81, 1.32, 1.41], ["O", -0.74, -1.36, 1.41], ["O", 1.55, 0.04, 1.41], ["Al", 0.0, 0.0, 2.7], ["Al", 0.01, -2.8, 0.48], ["Al", 2.42, 1.41, 0.48], ["Al", -2.43, 1.39, 0.48], ["O", -1.45, -2.75, -0.84], ["O", 3.1, 0.12, -0.84], ["O", -1.65, 2.63, -0.84], ["Al", 2.42, -1.38, -1.7], ["Al", -2.41, -1.4, -1.7], ["Al", -0.01, 2.79, -1.7]], "-1, not settled": [["O", 0.81, -1.66, -1.03], ["O", -1.85, 0.13, -1.02], ["O", 1.04, 1.54, -1.03], ["O", 1.72, 0.04, 1.25], ["O", -0.83, -1.51, 1.25], ["O", -0.9, 1.47, 1.25], ["Al", 0.0, 0.0, 2.48], ["Al", 0.0, -2.8, 0.32], ["Al", -2.43, 1.4, 0.32], ["Al", 2.43, 1.41, 0.32], ["O", -1.47, -2.77, -1.01], ["O", 3.13, 0.12, -1.02], ["O", -1.66, 2.66, -1.01], ["Al", 2.39, -1.37, -1.84], ["Al", -2.39, -1.38, -1.84], ["Al", 0.0, 2.76, -1.84]], "-4, not settled": [["O", 0.97, -1.27, -1.31], ["O", -0.68, 1.74, 1.02], ["O", 1.8, 0.26, 1.14], ["O", -1.71, 0.43, -1.25], ["O", 1.17, 1.66, -1.09], ["Al", 0.16, 0.2, 2.46], ["Al", 0.1, -2.43, 0.63], ["Al", -1.86, -0.99, 1.41], ["Al", -2.26, 1.65, 0.1], ["Al", 2.52, 1.62, 0.21], ["Al", -2.24, -1.12, -1.97], ["O", -1.43, -2.59, -1.26], ["O", -0.81, -2.23, 2.28], ["O", -3.19, 0.27, 1.05], ["O", 1.86, -2.64, 1.12], ["Al", 2.58, -1.13, 1.95]]}}}, "notes": {"on all the methods": ["Charges from +3 to −5 were calculated, in a supercell of 80 atoms whose images lie 9.5 Å apart. There, at one mean-value k-point, away from Γ, VASP relaxed 127 defect structures with PBEsol, and then, with r²SCAN, the best at each charge that the defect held. A relaxation stops, often at its first step in the second functional, once it is predicted to gain under 4 meV more in the first or 8 meV in the second (16 after its first step), and that gain is counted. One that runs out of steps may have up to 50 meV left. The size correction (after Kumagai and Oba) uses a static permittivity of 9.4 to 11.4 by axis. Of the structures in PBEsol, 68 began from random distortions, at charges of +3, +2, +1, 0, −1, −2, −3, −4 and −5. Where PBEsol left other forms near the best there, the lowest few were relaxed in r²SCAN too. Last, six in PBEsol began from the best structure of a nearby charge. That stage, with its finds carried to nearby charges, lowered the first supercell's own state by 0.44 eV at −2. After all that, two more structures were supplied, since other runs of ours suggested a lower state or a further stable charge. At +3 there was one from a separate search of ours for the same defect, in r²SCAN and HSE06, whose moves of the atoms were copied from a wider supercell. At −5 there was one from an earlier pass of this study, which the present one had replaced or dropped. Each was relaxed in r²SCAN in the first supercell and, if it was sound there, in the larger one, which decides. That lowered r²SCAN's own state by 0.35 eV at +3 and 0.46 eV at −5. No such find was supplied at other charges, whose changes in the larger supercell stay as they were.", "Only the nearest neighbours are listed, so longer bonds may be left out.", "Every value leaves out spin–orbit coupling, which in r²SCAN hardly changes the host's gap. It is strong in the 5d shell of W, so any level or spin that involves that shell is less sure.", "The host was relaxed with its symmetry kept. On a coarser k-mesh that both codes took, VASP's gap with the supercell's PAW files differs from our DFT code's in HSE06 by −0.025 eV (−0.3%), and in DD-RSH-CAM by −0.117 eV (−1.2%). The conduction-band bottom is set by our DFT code's gap, so depths below it from VASP's cells would change by as much against VASP's own.", "DD-RSH-CAM's share of exact exchange comes from the electronic permittivity in r²SCAN, and wasn't made self-consistent. Fitted to the screening in the random-phase approximation on r²SCAN's bands, its inverse range is 1.56 Å⁻¹.", "The search can still miss a lower structure. In 91 settled defects of a random sample, twelve further random starting structures at each charge that they held lowered the least energy at some Fermi level by over 0.1 eV in 11, in r²SCAN's first supercell. The median of those falls was 0.4 eV (17% of the gap), and the largest 1.9 eV. Counting unstable charges too, 27 of 424 states fell by over 0.1 eV. This record's values include no such further random structures.", "At a charge of −2, the search's last stage replaced its earlier state, for a gain of under 0.5 eV. That earlier state could still be the lower in a larger supercell or a hybrid.", "To scale any error here, 0.1 eV is 1.2% of this crystal's gap in HSE06. The tests and other runs of ours that the methods' notes cite mostly used earlier builds of the programs."], "on r²SCAN": ["Aligned by the mean electrostatic potential, HSE06's valence-band top lies 0.88 eV below r²SCAN's, and its conduction-band bottom 0.07 eV above r²SCAN's, whose gap is 7.15 eV with the supercell's settings. Unless it is said below, a deep level stays put while those edges move, so its depth changes by that edge's shift.", "With r²SCAN, VASP also relaxed the states that are stable or nearly so in a larger supercell, of 190 atoms whose images lie 12.7 Å apart, and corrected them likewise. That changed their energies by −0.07 eV at +3, −0.01 eV at +2, −0.01 eV at +1, −0.05 eV at 0, −0.11 eV at −1, 0.00 eV at −2, 0.00 eV at −3, −0.47 eV at −4 and −0.35 eV at −5. The results include those changes, while the structures and the relaxation that follows a capture are the first cell's. Any other charge takes the change of the nearest one that was repeated. Counting from the valence-band top, the first cell alone gave (+3/+2) at 2.71 eV; (+2/+1) at 3.21 eV; (+1/0) at 4.39 eV; (0/−1) at 7.25 eV; (−1/−2) at 7.67 eV; (−2/−4) at 7.91 eV. Not all of that is settled. A still larger cell might move (−1/−4) by up to as much again, either way.", "At a charge of +3, it has 6 O at 1.87 to 1.95 Å, where Al had 6 O at 1.86 to 1.97 Å, and one Al atom has moved 1.5 Å away from the defect's site. At a charge of +2, with one unpaired electron and 84% of the atoms' spin on one W, it has 6 O at 1.85 to 2.03 Å, where Al had 6 O at 1.86 to 1.97 Å. At a charge of +1, with two unpaired electrons and 89% of the atoms' spin on one W, it has 6 O at 1.97 to 2.06 Å, where Al had 6 O at 1.86 to 1.97 Å. At a charge of 0, with three unpaired electrons and 90% of the atoms' spin on one W, it has 6 O at 2.05 to 2.10 Å, where Al had 6 O at 1.86 to 1.97 Å. At a charge of −1, with two unpaired electrons and 91% of the atoms' spin on one W, it has 6 O at 2.12 Å and 1 Al at 2.48 Å, where Al had 6 O at 1.86 to 1.97 Å and 1 Al at 2.65 Å.", "At a charge of −5 it or the atoms near it can rearrange, but the best such structure that was found misses being stable by 0.32 eV where it comes nearest: it has 5 O at 2.13 to 2.30 Å and 4 Al at 2.47 to 2.53 Å, where Al had 6 O at 1.86 to 1.97 Å and 1 Al at 2.65 Å (of which 1 O is now 3.28 Å away), and lies 0.4 Å off the site, and one O atom has moved 1.7 Å away from the defect's site.", "At a charge of 0 the defect can capture a hole from the valence-band top, which frees 4.35 eV. The atoms then move, by 0.9 amu^½ Å in mass-weighted distance, and give 1.12 eV to phonons, so the emission peaks at 3.22 eV. Of that relaxation, 0.48 eV is the correction for the cell's size, mostly for the ions' polarisation beyond it. The motion and its forces are only those within the cell. By the forces that set off that motion, the phonons' mean energy is 95 meV, and so the Huang–Rhys factor is 12. That makes the band 0.77 eV wide at half its height in the cold, and 0.79 eV at 300 K. The two states' parabolas cross 2.3 eV up, which is the classical barrier to capture without light. Any error in HSE06's gap passes into these energies. Stiff modes rule the phonons' mean energy, so the Huang–Rhys factor is a lower bound. This isn't the light of a transition within W's own d or f shells, which wasn't calculated. The hole is taken from its band's edge, though by this method it first traps itself in this crystal, by 0.80 eV, which would lower the zero-phonon line by as much. In our tests of an earlier version of this method in GaN, emission peaks were 0.15 to 0.9 eV too low, or 4 to 26% of its gap.", "Where W has a partly filled d or f shell, its levels are less sure, since r²SCAN misplaces such a shell.", "The closed shell at a charge of −3 came out unstable beside a stable open one, from whose structure it may not have been started. So a lower form or spin of it may have been missed, and its energy and levels aren't settled.", "These numbers aren't settled, and are only for information. The charges that came out stable are +3, +2, +1, 0, −1 and −4. With the Fermi level at the valence-band top, the formation energy came out at 26.32 eV at a charge of −3. Counted from the valence-band top, the runs put the level (−1/−4) at 7.71 eV.", "O₂ is taken as no richer than at 1000 K and 1 bar, and all else is at 0 K. With the Fermi level less than 2.32 eV above the valence-band top its energy is below zero, so it would form until it had pushed the Fermi level back.", "The size correction reaches 4.4 eV in the first supercell, so the energy at a charge of +3, −3, −4 and −5 is less sure. Its structure at a charge of −3 and −4 isn't described here, and may differ by bonds that are broken or made. HSE06 often makes so wide a gap too narrow, by a few tenths of an eV or, in the widest, by over 2 eV, so levels may lie further from one edge or both than is given, and one just inside the true gap may be missed. The edges' error also passes into the formation energies of charged states, and of those with a shallow or localised carrier.", "The chemical potentials rest on energies at 0 K in r²SCAN, by our DFT code, of the elements, the host and any competing phases, each relaxed within its symmetry and searched for lower magnetic states in small cells. Those phases were picked from lists of known and predicted crystals by earlier calculations and learned potentials' estimates, so one may have been missed. Unmeasured cells that seem to be only the host with a little of the guest weren't counted."], "on HSE06": ["Our DFT code then relaxed the perfect cell and eleven of the defect's structures in HSE06, on the same lattice. The perfect cell's atoms hardly moved. The valence-band top and the gap of 8.12 eV are HSE06's by our DFT code for the crystal's own cell, whose atoms were relaxed likewise, but on a k-mesh and with its symmetry kept. That widened the gap by 0.01 eV.", "The study in r²SCAN has these doubts. The closed shell at a charge of −3 came out unstable beside a stable open one, from whose structure it may not have been started. So a lower form or spin of it may have been missed, and its energy and levels aren't settled. The hybrid started only from what was supplied, and from that study's structures, so a level beside a charge of −3 isn't settled here either.", "At each structure's end our DFT code searched for a lower electronic state, with the net spin free. The atoms were held in that search, so it can miss a state that is lower only once they have moved. For the states that count it found none more than 0.03 eV lower.", "Last, this hybrid relaxed the defect straight from each supplied structure. At +3 and −5 that gave the state that counts, whose gain on relaxing is from there.", "With r²SCAN, VASP also relaxed the states that are stable or nearly so in a larger supercell, of 190 atoms whose images lie 12.7 Å apart, and corrected them likewise. That changed their energies by −0.07 eV at +3, −0.01 eV at +2, −0.01 eV at +1, −0.05 eV at 0, −0.11 eV at −1, 0.00 eV at −2, 0.00 eV at −3, −0.47 eV at −4 and −0.35 eV at −5. HSE06 wasn't run in that cell, and its energies at those charges are given the same changes. A still larger cell might move a level by up to as much again, either way. Any other charge takes the change of the nearest one that was repeated.", "As the Fermi level rises through the gap, the defect's charge seems to go from +3 to +2, then +1, then 0, then −1, then −4. (+3/+2) lies 2.64 eV above the valence-band top and 5.48 eV below the conduction-band bottom. (+2/+1) lies 3.17 eV above the valence-band top and 4.95 eV below the conduction-band bottom. (+1/0) lies 4.27 eV above the valence-band top and 3.85 eV below the conduction-band bottom. (0/−1) lies 7.14 eV above the valence-band top and 0.98 eV below the conduction-band bottom. (−1/−4) isn't settled, and came out 7.57 eV above the valence-band top and 0.55 eV below the conduction-band bottom. It takes more than one electron at once (negative U), and there the charge −2 lies 0.05 eV higher and −3 lies 0.41 eV higher.", "Counting from the valence-band top, the study from r²SCAN's energies, in HSE06's gap of 8.11 eV on r²SCAN's structure, has (+3/+2) at 2.77 eV; (+2/+1) at 3.21 eV; (+1/0) at 4.35 eV; (0/−1) at 7.19 eV; (−1/−4) at 7.71 eV. Not all of that study's levels are settled.", "At a charge of +3, it has 6 O at 1.86 to 1.94 Å, where Al had 6 O at 1.86 to 1.97 Å, and one Al atom has moved 1.5 Å away from the defect's site. At a charge of +2, with one unpaired electron and 73% of the atoms' spin on one W, it has 6 O at 1.84 to 2.02 Å, where Al had 6 O at 1.86 to 1.97 Å. At a charge of +1, with two unpaired electrons and 74% of the atoms' spin on one W, it has 6 O at 1.96 to 2.04 Å, where Al had 6 O at 1.86 to 1.97 Å. At a charge of 0, with three unpaired electrons and 74% of the atoms' spin on one W, it has 6 O at 2.04 to 2.08 Å, where Al had 6 O at 1.86 to 1.97 Å. At a charge of −1, with two unpaired electrons and 76% of the atoms' spin on one W, it has 6 O at 2.11 Å and 1 Al at 2.47 Å, where Al had 6 O at 1.86 to 1.97 Å and 1 Al at 2.65 Å.", "At a charge of −5 it can rearrange, but the best such structure that was found misses being stable by 0.20 eV where it comes nearest: it has 5 O at 2.12 to 2.30 Å and 4 Al at 2.47 to 2.53 Å, where Al had 6 O at 1.86 to 1.97 Å and 1 Al at 2.65 Å (of which 1 O is now 3.27 Å away), and lies 0.4 Å off the site, and one O atom has moved 1.7 Å away from the defect's site.", "The defect's own relaxation in HSE06 gained 0.46 eV at +3, 0.01 eV at +2, 0.02 eV at +1, 0.02 eV at 0, 0.02 eV at −1, 0.01 eV at −2, 0.02 eV at −3, 0.01 eV at −4 and 0.02 eV at −5.", "At a charge of 0 the defect can capture a hole from the valence-band top, which frees 4.27 eV. The atoms then move, by 0.9 amu^½ Å in mass-weighted distance, and give 1.07 eV to phonons, so the emission peaks at 3.20 eV. Of that relaxation, 0.48 eV is the correction for the cell's size, mostly for the ions' polarisation beyond it. The motion and its forces are only those within the cell. By the forces that set off that motion, the phonons' mean energy is 95 meV, and so the Huang–Rhys factor is 11. That makes the band 0.75 eV wide at half its height in the cold, and 0.77 eV at 300 K. The two states' parabolas cross 2.4 eV up, which is the classical barrier to capture without light. Any error in HSE06's gap passes into these energies. Stiff modes rule the phonons' mean energy, so the Huang–Rhys factor is a lower bound. This isn't the light of a transition within W's own d or f shells, which wasn't calculated. This hybrid's light, as it's calculated here, wasn't checked against measurement.", "Where W has a partly filled d or f shell, its levels are less sure, since its starting structures and spins come mostly from semilocal functionals, and a hybrid too can misplace such a shell.", "HSE06 often makes so wide a gap too narrow, by a few tenths of an eV or, in the widest, by over 2 eV, so levels may lie further from one edge or both than is given, and one just inside the true gap may be missed."], "on DD-RSH-CAM": ["Our DFT code then relaxed the perfect cell and eleven of the defect's structures in DD-RSH-CAM, on the same lattice. The perfect cell's atoms hardly moved. The valence-band top and the gap of 9.99 eV are DD-RSH-CAM's by our DFT code for the crystal's own cell, whose atoms were relaxed likewise, but on a k-mesh and with its symmetry kept. That widened the gap by 0.01 eV. DD-RSH-CAM's share of exact exchange falls from 100% at short range to 32% at long range, which is the inverse of the crystal's electronic permittivity, and is half way between at 0.3 Å.", "The study in r²SCAN has these doubts. The closed shell at a charge of −3 came out unstable beside a stable open one, from whose structure it may not have been started. So a lower form or spin of it may have been missed, and its energy and levels aren't settled. The hybrid started only from what was supplied, and from that study's structures, so a level beside a charge of −3 isn't settled here either.", "At each structure's end our DFT code searched for a lower electronic state, with the net spin free. The atoms were held in that search, so it can miss a state that is lower only once they have moved. For the states that count it found none more than 0.03 eV lower.", "Last, this hybrid relaxed the defect straight from each supplied structure. At +3 and −5 that gave the state that counts, whose gain on relaxing is from there.", "With r²SCAN, VASP also relaxed the states that are stable or nearly so in a larger supercell, of 190 atoms whose images lie 12.7 Å apart, and corrected them likewise. That changed their energies by −0.07 eV at +3, −0.01 eV at +2, −0.01 eV at +1, −0.05 eV at 0, −0.11 eV at −1, 0.00 eV at −2, 0.00 eV at −3, −0.47 eV at −4 and −0.35 eV at −5. DD-RSH-CAM wasn't run in that cell, and its energies at those charges are given the same changes. A still larger cell might move a level by up to as much again, either way. Any other charge takes the change of the nearest one that was repeated.", "As the Fermi level rises through the gap, the defect's charge seems to go from +3 to +2, then +1, then 0, then −1, then −2, then −4, then −5. (+3/+2) lies 3.65 eV above the valence-band top and 6.34 eV below the conduction-band bottom. (+2/+1) lies 4.19 eV above the valence-band top and 5.80 eV below the conduction-band bottom. (+1/0) lies 5.36 eV above the valence-band top and 4.63 eV below the conduction-band bottom. (0/−1) lies 8.56 eV above the valence-band top and 1.43 eV below the conduction-band bottom. (−1/−2) lies 9.00 eV above the valence-band top and 0.99 eV below the conduction-band bottom. (−2/−4) isn't settled, and came out 9.05 eV above the valence-band top and 0.94 eV below the conduction-band bottom. It takes more than one electron at once (negative U), and there the charge −3 lies 0.43 eV higher. (−4/−5) lies 9.61 eV above the valence-band top and 0.38 eV below the conduction-band bottom.", "Counting from the valence-band top, the study from r²SCAN's energies, in HSE06's gap of 8.1 eV, has (+3/+2) at 2.77 eV; (+2/+1) at 3.21 eV; (+1/0) at 4.35 eV; (0/−1) at 7.19 eV; (−1/−4) at 7.71 eV. That puts (+3/+2) 5.34 eV, (+2/+1) 4.90 eV, (+1/0) 3.76 eV, (0/−1) 0.92 eV and (−1/−4) 0.40 eV below HSE06's conduction-band bottom. Not all of that study's levels are settled.", "At a charge of +3, it has 6 O at 1.85 to 1.94 Å, where Al had 6 O at 1.86 to 1.97 Å, and one Al atom has moved 1.5 Å away from the defect's site. At a charge of +2, with one unpaired electron and 74% of the atoms' spin on one W, it has 6 O at 1.83 to 2.01 Å, where Al had 6 O at 1.86 to 1.97 Å. At a charge of +1, with two unpaired electrons and 76% of the atoms' spin on one W, it has 6 O at 1.96 to 2.04 Å, where Al had 6 O at 1.86 to 1.97 Å. At a charge of 0, with three unpaired electrons and 76% of the atoms' spin on one W, it has 6 O at 2.04 to 2.08 Å, where Al had 6 O at 1.86 to 1.97 Å. At a charge of −1, with two unpaired electrons and 78% of the atoms' spin on one W, it has 6 O at 2.11 Å and 1 Al at 2.49 Å, where Al had 6 O at 1.86 to 1.97 Å and 1 Al at 2.65 Å.", "At a charge of −3 it can rearrange, but the best such structure that was found misses being stable by 0.43 eV where it comes nearest: it has 6 O at 2.11 to 2.27 Å and 2 Al at 2.47 to 2.52 Å, where Al had 6 O at 1.86 to 1.97 Å and 1 Al at 2.65 Å, and lies 0.4 Å off the site.", "The defect's own relaxation in DD-RSH-CAM gained 0.49 eV at +3, 0.03 eV at +2, 0.03 eV at +1, 0.03 eV at 0, 0.02 eV at −1, 0.03 eV at −2, 0.03 eV at −3, 0.05 eV at −4 and 0.06 eV at −5.", "At a charge of 0 the defect can capture a hole from the valence-band top, which frees 5.36 eV. The atoms then move, by 0.9 amu^½ Å in mass-weighted distance, and give 1.14 eV to phonons, so the emission peaks at 4.22 eV. Of that relaxation, 0.50 eV is the correction for the cell's size, mostly for the ions' polarisation beyond it. The motion and its forces are only those within the cell. By the forces that set off that motion, the phonons' mean energy is 97 meV, and so the Huang–Rhys factor is 12. That makes the band 0.78 eV wide at half its height in the cold, and 0.80 eV at 300 K. The two states' parabolas cross 3.9 eV up, which is the classical barrier to capture without light. Any error in DD-RSH-CAM's gap passes into these energies. Stiff modes rule the phonons' mean energy, so the Huang–Rhys factor is a lower bound. This isn't the light of a transition within W's own d or f shells, which wasn't calculated. This hybrid's light, as it's calculated here, wasn't checked against measurement.", "Where W has a partly filled d or f shell, its levels are less sure, since its starting structures and spins come mostly from semilocal functionals, and a hybrid too can misplace such a shell. At a charge of −5 the correction for the cell's size is 4.4 eV. It takes the charge as a point, and hasn't been tested here at so high a charge, so what rests on that state is less sure than usual. The study stops at a charge of −5, though the defect may have room for more electrons. So a level may be missing where the Fermi level is high.", "In our tests on oxides of Zn, Cd or main-group metals, DD-RSH-CAM's gap was usually wider than the measured one, in nine of them by 0.7 eV on average. So this gap may be too wide, and levels may lie nearer one edge or both than is given."]}, "run_times": ["HSE06 single point, with a search for lower states, in our DFT code (80 atoms): 145 s on 8 vCPUs (AMD EPYC).", "HSE06 relaxation, with a search for lower states, in our DFT code, 2 runs (80 atoms): 60 to 207 s each on 8 vCPUs (AMD EPYC).", "HSE06 band edges of the host in our DFT code (10 atoms): 10 s on 16 vCPUs (AMD EPYC).", "HSE06 relaxation of the host's own cell in our DFT code (10 atoms): 27 s on 8 vCPUs (Intel Xeon).", "HSE06 band edges of the host in our DFT code (10 atoms): 23 s on 8 vCPUs (AMD EPYC).", "HSE06 relaxation, with a search for lower states, in our DFT code, 9 runs (80 atoms): 13 to 31 s each on one H200.", "DD-RSH-CAM single point, with a search for lower states, in our DFT code (80 atoms): 190 s on 8 vCPUs (AMD EPYC).", "DD-RSH-CAM relaxation, with a search for lower states, in our DFT code, 2 runs (80 atoms): 142 to 393 s each on 8 vCPUs (AMD EPYC).", "DD-RSH-CAM band edges of the host in our DFT code (10 atoms): 16 s on 16 vCPUs (AMD EPYC).", "DD-RSH-CAM relaxation of the host's own cell in our DFT code (10 atoms): 128 s on 8 vCPUs (Intel Xeon).", "DD-RSH-CAM band edges of the host in our DFT code (10 atoms): 110 s on 8 vCPUs (Intel Xeon).", "DD-RSH-CAM relaxation, with a search for lower states, in our DFT code, 9 runs (80 atoms): 20 to 48 s each on one H200.", "HSE06 relaxation, with a search for lower states, in our DFT code (80 atoms): 26 s on one H100.", "HSE06 single point, with a search for lower states, in our DFT code (80 atoms): 17 s on one H200.", "DD-RSH-CAM relaxation, with a search for lower states, in our DFT code (80 atoms): 24 s on one H100.", "DD-RSH-CAM single point, with a search for lower states, in our DFT code (80 atoms): 28 s on one H200.", "HSE06 single point of a reference in our DFT code, 2 runs (1 atoms): 11 to 19 s each on 8 vCPUs (AMD EPYC).", "r²SCAN single point, with a search for lower states, in our DFT code, 7 runs (80 atoms): 33 to 103 s each on 8 vCPUs (AMD EPYC, AMD EPYC 9755, Intel Xeon).", "r²SCAN single point of a reference in our DFT code, 2 runs (1 atoms): 3 to 4 s each on 8 vCPUs (AMD EPYC).", "G₀W₀ of the host in our DFT code (10 atoms): 29 s on 16 vCPUs (Intel Xeon).", "G₀W₀ of a doped supercell in our DFT code (80 atoms): 28 s on 16 vCPUs (AMD EPYC)."]}